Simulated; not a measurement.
{"formula": "Li2FeSiO4", "space_group": "Pmn2_1", "property": "magnetic ordering temperature, exchange couplings and magnons", "method": {"name": "r²SCAN+U (U = 2.5 eV on Fe) fit to collinear orders' energies, with a classical Monte Carlo", "program": "The DFT code and UppASD 6.0.2", "known_error": "On oxides and fluorides with a U it was mostly too low, and came within a quarter of the measured ordering temperature for 7 of 9 in our first test but only 1 of 11 in a second, where it gave 0.1 to 2 times the measured one, and it was far too high for a ferromagnetic iodide."}, "notes": ["The couplings are from the energies of collinear orders, with the relaxed crystal held. 18 runs were made, in cells of up to 32 atoms. The k-meshes have 32 to 72 points.", "The Curie–Weiss temperature is much rougher than an ordering temperature, and can have the wrong sign where couplings compete.", "A coupling's neighbours are the number of such pairs that an atom of its first site has, on average.", "With the same couplings, quantum spins S would have mean-field and Curie–Weiss temperatures (S + 1)/S times as large as these classical ones.", "With a U the couplings and magnons may still be too strong. Classical spins order too low, which can hide that in the temperature.", "The remaining notes are on the crystal's structure and ground state.", "In our tests on oxides, the gap in r²SCAN with a U missed measured ones by 0.5 eV on average, and was about as often too wide as too narrow.", "r²SCAN+U can choose the wrong magnetic order, or give one to a crystal that really has none."], "caution": "The crystal's structure or ground state is in some doubt; see the notes after the results.", "values": {"neel_temperature_K": 8.7, "mean_field_temperature_K": 16, "curie_weiss_temperature_K": -18, "model_keeps_the_order": true, "magnon_bandwidth_meV": 2.4, "fastest_magnon_speed_km_per_s": 1.4, "mean_spins_with_what_they_induce_μB": {"Fe": 4.0}, "chief_couplings": [{"pair": "Fe–Fe", "distance_Å": 4.42, "neighbours": 4, "spins": "half opposed", "J_meV": -0.01}, {"pair": "Fe–Fe", "distance_Å": 4.93, "neighbours": 2, "spins": "opposed", "J_meV": -1.62}, {"pair": "Fe–Fe", "distance_Å": 5.25, "neighbours": 4, "spins": "half opposed", "J_meV": -0.2}, {"pair": "Fe–Fe", "distance_Å": 5.31, "neighbours": 2, "spins": "parallel", "J_meV": 0.09}, {"pair": "Fe–Fe", "distance_Å": 6.28, "neighbours": 2, "spins": "opposed", "J_meV": -0.35}, {"pair": "Fe–Fe", "distance_Å": 7.24, "neighbours": 2, "spins": "opposed", "J_meV": -0.03}]}, "measured": ["Measured: Curie-Weiss temperature -93.5 K (Pmn21).", "Measured: Néel temperature 25 K (Pmn21)."], "structure": {"cell": {"a": 6.282, "b": 5.305, "c": 4.926}, "sites": [["Li", "4b", 0.25, 0.1689, 0], ["Fe", "2a", 0, 0.3211, 0.493], ["Si", "2a", 0, 0.6695, 0.0091], ["O", "2a", 0, 0.3737, 0.9115], ["O", "2a", 0, 0.6795, 0.3406], ["O", "4b", 0.2136, 0.8144, 0.898]], "relaxed_in": "r²SCAN+U (U = 2.5 eV on Fe)", "starting_structure": "a measured one from the Crystallography Open Database"}, "ground_state": {"method": "r²SCAN+U", "program": "dft", "energy_above_hull_meV_per_atom": 0, "magnetic_order": "antiferromagnetic"}, "notes_on_the_results": {"notes": ["They are fitted to E = −Σ J e·e over pairs of unit vectors, so a positive J favours parallel spins. There are 7 couplings, out to 8.0 Å, which take in those of longer bonds. Of the couplings, 1 is too small to tell from none, and taken as none. The fit has no separate term for one bond within that reach. The fit misses the energies by 0.01 meV per spin, where those energies span 4.5 meV per spin.", "All of one atom's couplings add up to: Fe +4.20 meV. In such a sum each counts as positive where it favours this order. In the model, parallel spins lie 4.4 meV per spin above this order, with the structure held.", "In the model this order is stable against every small turn, so no spiral, canting or other order lies lower.", "The magnons are from linear spin-wave theory without anisotropy. The lowest branch's long waves travel at up to 1.3 km/s. Another branch, with little or no gap, reaches 1.4 km/s, by the same theory in our own scripts. The second is taken as the magnons' speed.", "The remaining notes are on the crystal's structure and ground state.", "The lowest calculated mixture of competing phases rests on the fitted energy of Fe, with which that metal's compounds are usually off by 0.1 eV for each of its atoms, and seldom by over 0.3. Alloys and other metal-rich compounds of Fe are left out in r²SCAN+U, and one of them might lower the mixture."]}, "run_times": {"this_property": ["r²SCAN+U single point, 7 runs (32 atoms, spin-polarised): from 11 s to 19 s (both of those: 32 k-points) on 16 vCPUs (AMD EPYC), summing to 95 s.", "r²SCAN+U single point, 11 runs (spin-polarised): from 22 s (16 atoms, 72 k-points) to 46 s (32 atoms, 36 k-points) on 4 vCPUs (AMD EPYC), summing to 6.9 min.", "UppASD, classical Heisenberg Monte Carlo temperature scan with the model's ground state and spin waves (4 spins and 32 couplings per cell, supercells of some thousands of spins): 22 s on 16 vCPUs (AMD EPYC).", "Together these used 59 vCPU-minutes."]}}